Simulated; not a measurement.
{"formula": "Nd2Cu(SO4)2(TeO3)2", "space_group": "P-1", "property": "electric field gradients and quadrupole couplings", "method": {"name": "r²SCAN+U (U = 3 eV on Cu)", "program": "our DFT code", "known_error": "In our tests on 74 crystals, none a known magnet or with a U, 83 quadrupole couplings lay typically 10% from the measured ones, but small ones can be far off, and in four salts with nearly degenerate d orbitals Fe's Mössbauer splittings were mostly 1.6 to 3 times too large."}, "notes": ["The gradients are for atoms at rest. Vzz is the tensor's principal value of largest size. A coupling is the size of eQVzz/h, for the isotope's tabulated quadrupole moment Q (Stone, IAEA, INDC(NDS)-0833, 2021). A site's number counts its element's sites in the structure's order.", "Spin–orbit coupling is left out, which can move the gradients at and beside Te. In our tests it moved some heavy elements' by next to nothing, and Bi's in Bi₂Se₃ by over half.", "The gradients are those of the magnetic state, whose order, uneven filling of the orbitals or slight distortion can give a site a gradient or an asymmetry that the structure's symmetry forbids. Where it makes a site's atoms differ, the largest is given. An NQR line leaves out the hyperfine field of that order, which would split it.", "Any hyperfine field from the 4f moments of Nd is left out.", "The remaining notes are on the crystal's structure and ground state.", "Nd is calculated as trivalent, with its 4f electrons held in the core, so their moment and levels are left out. Its PAW file is pslibrary's, regenerated with an added f projector that was set by agreement with VASP.", "VASP's runs for spin–orbit coupling didn't start from the ground state's filling of the orbitals, and with a U they may have ended in others.", "In our tests on ten oxides and oxychlorides of divalent Cu, the gap in r²SCAN with a U missed measured ones by 0.4 eV on average, and was from 1.0 too narrow to 0.4 too wide.", "The ground state's values with spin–orbit coupling are our DFT code's without it, plus the changes that VASP finds in r²SCAN+U, since our DFT code can't add it with our PAW files that hold 4f electrons in the core.", "r²SCAN+U can choose the wrong magnetic order, or give one to a crystal that really has none."], "caution": "Some of these results are doubtful; see the notes after them.", "structure": {"cell": {"a": 5.239, "b": 8.024, "c": 8.321, "alpha": 62.16, "beta": 74.17, "gamma": 85.62}, "sites": [["Nd", "2i", 0.0698, 0.2491, 0.5192], ["Cu", "1a", 0, 0, 0], ["Te", "2i", 0.4905, 0.7335, 0.1474], ["S", "2i", 0.2516, 0.7452, 0.7563], ["O", "2i", 0.1326, 0.7489, 0.9349], ["O", "2i", 0.1455, 0.5843, 0.7483], ["O", "2i", 0.1804, 0.9166, 0.597], ["O", "2i", 0.2543, 0.9278, 0.1506], ["O", "2i", 0.2644, 0.5643, 0.3819], ["O", "2i", 0.2719, 0.1848, 0.7657], ["O", "2i", 0.4573, 0.2602, 0.277]], "relaxed_in": "r²SCAN+U (U = 3 eV on Cu)", "starting_structure": "a measured one from the Crystallography Open Database"}, "values": {"sites": {"Nd": {"Vzz_1e21_V_per_m2": null}, "Cu": {"Vzz_1e21_V_per_m2": -18.2, "asymmetry": 0.27, "Vzz_axis": "at 88° to its shortest bond (to O)", "isotope": "63Cu", "quadrupole_coupling_size_MHz": 96.6, "highest_NQR_line_MHz": 48.9}, "Te": {"Vzz_1e21_V_per_m2": -49.0, "asymmetry": 0.18}, "S": {"Vzz_1e21_V_per_m2": 2.13, "asymmetry": 0.88, "isotope": "33S", "quadrupole_coupling_size_MHz": 3.58, "highest_NQR_line_MHz": 2.01}, "O1": {"Vzz_1e21_V_per_m2": 13.0, "asymmetry": 0.07, "isotope": "17O", "quadrupole_coupling_size_MHz": 8.06, "highest_NQR_line_MHz": 2.41}, "O2": {"Vzz_1e21_V_per_m2": 12.7, "asymmetry": 0.19, "isotope": "17O", "quadrupole_coupling_size_MHz": 7.87, "highest_NQR_line_MHz": 2.35}, "O3": {"Vzz_1e21_V_per_m2": 13.1, "asymmetry": 0.15, "isotope": "17O", "quadrupole_coupling_size_MHz": 8.11, "highest_NQR_line_MHz": 2.42}, "O4": {"Vzz_1e21_V_per_m2": 9.69, "asymmetry": 0.4, "isotope": "17O", "quadrupole_coupling_size_MHz": 6.0, "highest_NQR_line_MHz": 1.75}, "O5": {"Vzz_1e21_V_per_m2": 10.2, "asymmetry": 0.04, "isotope": "17O", "quadrupole_coupling_size_MHz": 6.3, "highest_NQR_line_MHz": 1.89}, "O6": {"Vzz_1e21_V_per_m2": 9.67, "asymmetry": 0.74, "isotope": "17O", "quadrupole_coupling_size_MHz": 5.99, "highest_NQR_line_MHz": 1.65}, "O7": {"Vzz_1e21_V_per_m2": 13.4, "asymmetry": 0.08, "isotope": "17O", "quadrupole_coupling_size_MHz": 8.29, "highest_NQR_line_MHz": 2.48}}}, "ground_state": {"method": "r²SCAN+U", "program": "our DFT code", "energy_above_hull_meV_per_atom": 0, "magnetic_order_without_4f_moments": "antiferromagnetic"}, "notes_on_the_results": {"notes": ["In 10²¹ V/m², Vzz comes out as +6.06 (asymmetry 0.75) at Nd. That isn't given as a value, since the 4f electrons are frozen as a round shell, which leaves out their own gradient.", "By Löwdin's projections, Cu's d orbitals hold 9.26 electrons, and dxy + dx²−y² − (dxz + dyz)/2 − dz² is −0.67, with z along the axis of Vzz. These counts move charge from anions to cations, so they compare only between sites with like neighbours, and to about 0.03 electron. A positive imbalance makes Vzz more positive, but uneven p orbitals, which aren't counted, often outweigh it.", "Where the asymmetry is near 1, Vzz's sign and axis say little.", "The remaining notes are on the crystal's structure and ground state.", "The electrons with a U may settle in several states, and this is the lowest that a search found in this cell."]}, "run_times": {"this_property": ["Our DFT code, r²SCAN+U single point with electric field gradients (42 atoms, 80 k-points, spin-polarised): 2.0 min on 16 vCPUs (AMD EPYC).", "Our DFT code, r²SCAN+U single point (42 atoms, 80 k-points, spin-polarised): 2.3 min on 16 vCPUs (AMD EPYC).", "Together these used 69 vCPU-minutes."]}}